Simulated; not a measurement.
{"formula": "BaLaAlO4", "space_group": "P2_12_12_1", "property": "piezoelectric response", "method": {"name": "r²SCAN, from the Berry phases and stresses of strained cells, the Born charges and the vibrations at Γ, at 0 K", "program": "dft", "known_error": "In our tests of r²SCAN on three crystals like wurtzite, d₃₃ was 2 to 20% from the measured one, and a soft crystal's coefficients, or those whose electrons' and atoms' parts largely cancel, can be much further off."}, "notes": ["The coefficients are the independent ones of one domain, in Voigt's notation, with x along a and y in the plane of a and b. e is for a held strain, and d for a free crystal.", "The remaining notes are on the crystal's structure and ground state.", "The gap in r²SCAN is typically 20 to 30% too narrow, by our tests."], "structure": {"cell": {"a": 5.831, "b": 7.279, "c": 9.86}, "sites": [["Ba", "4a", 0.0126, 0.0859, 0.419], ["La", "4a", 0.0157, 0.2472, 0.8028], ["Al", "4a", 0.0174, 0.5271, 0.4161], ["O", "4a", 0.0053, 0.4154, 0.5753], ["O", "4a", 0.1177, 0.7496, 0.4492], ["O", "4a", 0.2414, 0.4359, 0.3159], ["O", "4a", 0.2409, 0.9874, 0.1726]], "relaxed_in": "r²SCAN", "starting_structure": "a calculated one from the Materials Project"}, "values": {"largest_longitudinal_e_C_per_m2": 0.08, "largest_longitudinal_d_pC_per_N": 0.7, "largest_shear_d_pC_per_N": 2.0, "size_of_hydrostatic_d_pC_per_N": 0.0, "largest_longitudinal_g_mV_m_per_N": 3.9, "largest_thickness_coupling_k2_percent": 0.0, "largest_shear_thickness_coupling_k2_percent": 0.1, "largest_clamped_film_e31f_C_per_m2": 0.13, "largest_harvesting_figure_GPa": 0.1, "e_C_per_m2": {"e14": -0.07, "e25": -0.13, "e36": -0.01}, "d_pC_per_N": {"d14": -1.3, "d25": -1.9, "d36": -0.2}, "elastic_constants_GPa": {"C11": 202, "C12": 60.5, "C13": 71.7, "C22": 193, "C23": 80.4, "C33": 198, "C44": 49.5, "C55": 66.0, "C66": 41.8}}, "ground_state": {"method": "r²SCAN", "program": "dft", "energy_above_hull_meV_per_atom": 0, "magnetic_order": "none"}, "notes_on_the_results": {"notes": ["The longitudinal e is largest in size along (x, y, z) = (0.58, 0.58, 0.58), at −0.08 C/m². Of that, +0.04 comes from the electrons with the atoms held, and −0.12 from the atoms' shifts, to which the vibration at 181 cm⁻¹ (70% O and 14% Al, by kinetic energy) gives −0.09.", "A plate's most nearly longitudinal thickness vibration has a coupling k² of under 0.1%, however the plate is cut. A shear thickness vibration's k² is up to 0.1%, with the normal along (x, y, z) = (0.71, 0.71, 0.00). Its motion is along (x, y, z) = (0.00, 0.00, 1.00), with an e of 0.10 C/m² in size and a stiffness at zero field of 57.7 GPa. The static permittivity along that normal is 19.6.", "In a film that its substrate holds in the plane, the transverse coefficient e₃₁,f, which is the charge on its faces for a stretch in the plane, is up to 0.13 C/m² in size, with the film's normal along (x, y, z) = (0.25, 0.92, 0.29). With that normal, e₃₁,f is +0.13 C/m² for a stretch along (x, y, z) = (−0.71, −0.03, 0.71), against −0.07 for one across that. Of the +0.13, −0.03 comes from the electrons with the atoms held, and +0.16 from the atoms' shifts, to which the vibration at 181 cm⁻¹ (70% O and 14% Al, by kinetic energy) gives +0.24. The harvesting figure e₃₁,f²/ε is up to 0.1 GPa, with the normal along (x, y, z) = (0.27, 0.91, 0.31), where the film's relative permittivity is 20.5.", "In size, the largest longitudinal d is 0.7 pC/N, along (x, y, z) = (0.58, 0.58, 0.58). The largest voltage coefficient g of a plate with electrodes on its faces, which is d over the free crystal's permittivity, both along its normal, is 3.9 mV m/N, along (x, y, z) = (0.58, 0.58, 0.58). The largest shear coefficient of any cut is 2.0 pC/N in size, with the field along b, and the shear in the plane normal to the field. The crystal isn't polar, so an equal pressure on all sides gives no polarisation."]}, "run_times": {"this_property": ["r²SCAN DFPT Γ-point phonons, permittivity and Born charges with their ground state (28 atoms, 24 k-points, further k-points of its own for the field's response): 97 s on 16 vCPUs (AMD EPYC).", "r²SCAN single point with Berry-phase polarisation (28 atoms, 60 k-points): 95 s on 4 vCPUs (AMD EPYC).", "r²SCAN single point with Berry-phase polarisation, 6 runs (28 atoms, 60 k-points): 48 to 59 s each on 16 vCPUs (AMD EPYC), summing to 5.2 min.", "Together these used 1.9 vCPU-hours."]}}